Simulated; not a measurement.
{"formula": "GaP", "space_group": "F-43m", "property": "band gap under pressure", "method": {"name": "r²SCAN, from cells of slightly less and more volume with the shape and atoms relaxed, at 0 K", "program": "dft", "known_error": "In our tests of r²SCAN on nine mostly stiff crystals without moments, the gap's dE/d ln V was on average 1.0 eV from the measured one and its dE/dP 7 meV per GPa, though a soft crystal's error per GPa can be many times that."}, "notes": ["The remaining notes are on the crystal's structure and ground state.", "The gap in r²SCAN is typically 20 to 30% too narrow, by our tests."], "structure": {"cell": {"a": 5.451}, "sites": [["Ga", "4a", 0, 0, 0], ["P", "4c", 0.25, 0.25, 0.25]], "relaxed_in": "r²SCAN", "starting_structure": "a measured one from the Crystallography Open Database"}, "values": {"gap_slope_with_pressure_meV_per_GPa": -18.9, "gap_slope_with_log_volume_eV": 1.66, "least_direct_gap_slope_with_log_volume_eV": -8.85, "hydrostatic_bulk_modulus_GPa": 87.8}, "measured": ["The measured bulk modulus is 87.5 GPa, by x-ray diffraction under pressure, on a single crystal (Lavina et al., arXiv:1709.06667, 2017).", "Crystals usually soften as they warm, so a modulus that is measured at room temperature tends to lie below the true one at 0 K.", "Measured: bulk modulus 88 GPa (zincblende).", "Measured: bulk modulus 88.7 GPa (zincblende).", "Measured: pressure slope of the gap -11 meV/GPa (indirect gap, Gamma-X).", "Measured: pressure slope of the gap -11.1 meV/GPa (zincblende, 300 K)."], "ground_state": {"method": "r²SCAN", "program": "dft", "energy_above_hull_meV_per_atom": 0, "band_gap_eV": 1.84, "magnetic_order": "none"}, "notes_on_the_results": {"notes": ["With 2% less and more volume (steps of 0.02 in ln V), and the shape and atoms relaxed, the pressure changes by +1.83 and −1.68 GPa, which is a bulk modulus of 87.8 GPa.", "The r²SCAN gap changes by −34 meV when squeezed and by +32 meV when stretched, so dE/d ln V is 1.66 eV and dE/dP is −18.9 meV per GPa.", "The least direct gap changes by +178 meV when squeezed and by −176 meV when stretched, so its dE/d ln V is −8.85 eV and its dE/dP is 100.8 meV per GPa."]}, "run_times": {"this_property": ["r²SCAN relaxation in a fixed cell, 3 runs (2 atoms, 1,024 k-points, 1 step): 2 to 3 s each on 4 vCPUs, summing to 7 s.", "r²SCAN single point with band energies, 3 runs (2 atoms, 6×6×6 k-mesh, bands at 34 k-points): 1 to 2 s each on 4 vCPUs (AMD EPYC), summing to 4 s.", "Together these used 44 vCPU-seconds."]}}